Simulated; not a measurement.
{"guest": "Ir", "face": "Al₃Ti(110)", "about": "Ir in place of Al, from the face inwards. That bears on whether it gathers at the face of a growing film of Al3Ti, or is buried in it. The face was cut from the crystal with a = 3.83, c = 8.61 Å, with Al outermost.", "method": "Plane-wave PAW DFT in VASP 6.6.1, with its usual datasets at 450 eV. rev-vdW-DF2 made the structures, from the proposals of the learned potential PET-MAD. RPBE, BEEF-vdW and r²SCAN+rVV10 are single points on those, with all lengths scaled to each one's own lattice. The face is an ideal one, in a small cell with no other defect, and energies are electronic unless they say otherwise. The slab is Al42Ti12, 10.8 Å thick with its lowest 18 atoms held, in a cell of 0.70 nm² by 24.3 Å. Its k-mesh is 3×3 for structures and 4×4 shifted for energies, which are extrapolated from a Gaussian smearing of 0.2 eV, and have a dipole correction. The slab's runs have no spin, and each state was tested for a magnet from one start in rev-vdW-DF2. Against rev-vdW-DF2's, lengths are +1.0% in RPBE, +0.1% in BEEF-vdW, -0.4% in r²SCAN+rVV10. The guest is counted from solid Ir, and the atom that it replaces from solid Al, which needn't be in equilibrium with this compound.", "search": "One Al atom was replaced in each of 4 of its planes, which belong to 2 unlike sublattices. Energies are compared within each. At each site, PET-MAD relaxed 32 starts up to 1.5 Å off the site, and DFT the lowest one or two that stayed within 2.4 Å of it and left the other atoms on theirs. Any structure in which whole planes of the film had slid was set aside, even if lower, since these values are for the unfaulted film. The guest may be lower between the atoms, on top of the face, or where a neighbour has filled the site, none of which is sought here, and nor is any barrier.", "known_errors": ["Our check against measurements, mostly quoted ones, had only lone atoms in pure metals, with no halogen and only two on a lattice site. It added the interstitials' zero-point energies. For the deepest H's energy against the enthalpy of solution in the bulk, in 14 cases (H), rev-vdW-DF2 was off by a mean 0.11 eV (24% of their mean size), and by 21% in the changes between them, which met our mark. The first figure is 42% in RPBE, 52% in BEEF-vdW and 23% in r²SCAN+rVV10. For the face's state against the deepest, beside the enthalpy of segregation, in 15 cases (C, S, Si and H), rev-vdW-DF2 was off by a mean 0.29 eV (23% of their mean size), and by 56% in the changes between them, which missed our mark. The first figure is 25% in RPBE, 25% in BEEF-vdW and 30% in r²SCAN+rVV10. Those on a lattice site were off by 0.70 eV (50%) and 0.75 eV (79%), against measurements that we had marked beforehand as weak.", "In random samples, the differences between a case's states and tops moved by a mean 0.01 eV (1% of their mean size) and at most 0.10 eV, in 174 cases, with two more k-points each way in rev-vdW-DF2. Lone atoms' formation energies then moved by a mean 0.01 eV (1% of their mean size) and at most 0.14 eV, in 171 cases. The Bader charges' grid wasn't tested.", "Our DFT code, a second code with its own datasets, differed on the energies between states and tops by a mean 0.02 eV (1% of their mean size) and at most 0.14 eV, in 122 cases, and in r²SCAN+rVV10 by a mean 0.02 eV (1% of their mean size) and at most 0.15 eV, in 122 cases. It didn't repeat the formation energies.", "On lattice sites, a larger slab moved those differences in rev-vdW-DF2 by a mean 0.11 eV (13% of their mean size) and at most 0.53 eV, in 18 cases, and the formation energies by a mean 0.09 eV (5% of their mean size) and at most 0.59 eV, in 20 cases.", "Between the atoms, a larger slab moved those differences in rev-vdW-DF2 by a mean 0.08 eV (4% of their mean size) and at most 0.37 eV, in 9 cases, and the formation energies by a mean 0.05 eV (4% of their mean size) and at most 0.20 eV, in 9 cases.", "With three times the starts, on the same potential, 1 of 119 states and 1 of 15 tops were new or over 0.05 eV lower."], "sites": [{"site_under_the_outermost_atoms_Å": 0.0, "sublattice": "A", "the_guest_lies": "in the site", "formation_energy_eV": {"rev-vdW-DF2": -0.06, "RPBE": -0.25, "BEEF-vdW": -0.21, "r²SCAN+rVV10": -0.11, "range": "0.19 eV, 121% of their mean size", "signs": "agree"}, "energy_over_that_at_5.4_Å_eV": {"rev-vdW-DF2": 0.37, "RPBE": 0.22, "BEEF-vdW": 0.2, "r²SCAN+rVV10": 0.38, "range": "0.18 eV, 62% of their mean size", "signs": "agree"}, "in_rev-vdW-DF2": {"move_off_the_site_Å": 0.22, "height_over_the_clean_face's_outermost_atoms_Å": -0.22, "nearest_neighbours_Å": {"Al": [2.46, 2.62, 2.62, 2.65, 2.66], "Ti": [2.68, 2.68]}, "bader_charge_e": -2.6, "largest_move_of_a_film_atom_Å": 0.13, "it_and_its_neighbours_Å": "Ir 0.00 0.00 -0.22; Al 0.00 0.00 -2.69; Al -2.32 -1.18 0.06; Al 2.32 1.18 0.06; Al 2.19 -1.22 -1.09; Al -2.19 1.22 -1.09; Ti -0.19 -2.47 -1.24; Ti 0.19 2.48 -1.24"}}, {"site_under_the_outermost_atoms_Å": 1.1, "sublattice": "B", "the_guest_lies": "in the site", "formation_energy_eV": {"rev-vdW-DF2": -0.51, "RPBE": -0.55, "BEEF-vdW": -0.54, "r²SCAN+rVV10": -0.59, "range": "0.08 eV, 15% of their mean size", "signs": "agree"}, "energy_over_that_at_4.0_Å_eV": {"rev-vdW-DF2": -0.79, "RPBE": -0.73, "BEEF-vdW": -0.89, "r²SCAN+rVV10": -0.84, "range": "0.16 eV, 20% of their mean size", "signs": "agree"}, "in_rev-vdW-DF2": {"move_off_the_site_Å": 0.17, "height_over_the_clean_face's_outermost_atoms_Å": -1.27, "nearest_neighbours_Å": {"Al": [2.7, 2.7, 2.71, 2.71, 2.87, 2.87, 2.87, 2.87], "Ti": [2.72, 2.75, 2.75]}, "bader_charge_e": -2.75, "largest_move_of_a_film_atom_Å": 0.15, "it_and_its_neighbours_Å": "Ir 0.00 0.00 -1.27; Al 2.09 -1.17 -0.03; Al -0.21 -2.39 -0.03; Al 0.21 2.39 -0.03; Al -2.10 1.18 -0.03; Ti 0.00 0.00 -3.99; Ti -2.43 -1.28 -1.27; Ti 2.43 1.29 -1.27; Al -0.20 -2.51 -2.66; Al 2.19 -1.24 -2.66; Al -2.19 1.25 -2.66; Al 0.20 2.51 -2.66"}}, {"site_under_the_outermost_atoms_Å": 4.0, "sublattice": "B", "the_guest_lies": "beside or over the vacancy, rather than in it", "formation_energy_eV": {"rev-vdW-DF2": 0.28, "RPBE": 0.18, "BEEF-vdW": 0.35, "r²SCAN+rVV10": 0.26, "range": "0.17 eV, 64% of their mean size", "signs": "agree"}, "in_rev-vdW-DF2": {"move_off_the_site_Å": 0.88, "height_over_the_clean_face's_outermost_atoms_Å": -3.91, "nearest_neighbours_Å": {"Al": [2.47, 2.47, 2.49, 2.49], "Ti": [2.69, 2.71, 2.71, 2.77]}, "bader_charge_e": -3.35, "largest_move_of_a_film_atom_Å": 0.23, "it_and_its_neighbours_Å": "Ir 0.00 0.00 -3.91; Al -0.65 -1.90 -2.48; Al 1.94 -0.53 -2.48; Al -0.64 -1.87 -5.42; Al 1.91 -0.52 -5.42; Ti -0.39 0.73 -1.35; Ti -2.67 -0.48 -4.02; Ti 1.90 1.93 -4.02; Ti -0.40 0.76 -6.53"}}, {"site_under_the_outermost_atoms_Å": 5.4, "sublattice": "A", "the_guest_lies": "in the site", "formation_energy_eV": {"rev-vdW-DF2": -0.43, "RPBE": -0.48, "BEEF-vdW": -0.41, "r²SCAN+rVV10": -0.5, "range": "0.09 eV, 20% of their mean size", "signs": "agree"}, "in_rev-vdW-DF2": {"move_off_the_site_Å": 0.03, "height_over_the_clean_face's_outermost_atoms_Å": -5.37, "nearest_neighbours_Å": {"Al": [2.66, 2.67, 2.68, 2.72, 2.79, 2.81, 2.82, 2.84], "Ti": [2.78, 2.81, 2.82, 2.86]}, "bader_charge_e": -3.05, "largest_move_of_a_film_atom_Å": 0.1, "it_and_its_neighbours_Å": "Ir 0.00 0.00 -5.37; Al -0.01 0.03 -2.70; Al 2.35 1.27 -5.34; Al -2.38 -1.23 -5.34; Al -0.02 0.02 -8.08; Ti 2.15 -1.21 -6.64; Al -0.24 -2.43 -6.72; Ti -0.21 -2.47 -4.04; Al 0.21 2.46 -6.72; Al 2.15 -1.17 -3.97; Ti -2.18 1.25 -6.65; Al -2.16 1.21 -3.98; Ti 0.20 2.52 -4.04"}}], "run_times": ["rev-vdW-DF2 single points on a crystal at several volumes in VASP, 3 runs (1 to 4 atoms): 359 to 546 s each on 16 vCPUs (AMD EPYC).", "RPBE single points on a crystal at several volumes in VASP, 3 runs (1 to 4 atoms): 19 to 60 s each on 16 vCPUs (AMD EPYC).", "BEEF-vdW single points on a crystal at several volumes in VASP, 3 runs (1 to 4 atoms): 226 to 553 s each on 16 vCPUs (AMD EPYC, Intel Xeon).", "r²SCAN+rVV10 single points on a crystal at several volumes in VASP, 3 runs (1 to 4 atoms): 80 to 242 s each on 16 vCPUs (AMD EPYC).", "a search with the learned potential PET-MAD, 5 runs (54 atoms): 26 to 50 s each on 16 vCPUs (AMD EPYC, Intel Xeon).", "rev-vdW-DF2 relaxation of a slab in VASP, with the learned potential PET-MAD choosing the steps, 7 runs (54 atoms): 441 to 758 s each on 16 vCPUs (AMD EPYC, Intel Xeon).", "rev-vdW-DF2 single point on a slab in VASP, with Bader's charges by critic2, 6 runs (54 atoms): 412 to 1,061 s each on 16 vCPUs (AMD EPYC, Intel Xeon).", "RPBE, BEEF-vdW and r²SCAN+rVV10 single points on a slab in VASP, 5 runs (54 atoms): 1,680 to 3,237 s each on 16 vCPUs (AMD EPYC, Intel Xeon).", "rev-vdW-DF2 test for spin in VASP, 5 runs (54 atoms): 953 to 3,922 s each on 16 vCPUs (AMD EPYC)."]}